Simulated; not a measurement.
{"formula": "YbBO3", "space_group": "R-3c", "property": "orbital make-up of the electronic states", "method": {"name": "r²SCAN, with Löwdin's projections of the states", "program": "our DFT code", "known_error": "In our tests on 61 crystals, our DFT code and VASP agreed within 0.05 eV on a centre and 1 point on a share nine times in ten, but another choice of orbitals often changes a share by 10 to 60% of itself, and typically moves a centre by 0.1 eV, or by 0.3 for an early metal's d and 0.7 for a metal's p."}, "notes": ["Our DFT code projects the states on free atoms' orbitals, made orthogonal by Löwdin's method, and our own script averages over energy, so counts and shares are approximate.", "A shell's centre is the mean energy of the middle 80% of its filled states, over all its element's atoms, and its marks are the means around their 10% and 90% points. Its count includes its share of the bonds, so a formally empty shell has one too.", "What a shell has below the lowest energy that is counted, as in the 2s bands of N, O and F, is left out, so its count can be short.", "Energies are from the valence-band top, and states are counted down to −12 eV. A shell may have gaps between its marks, so its centre is a mean and needn't be a level. Weight in a distant band can pull a mark far out, and the centre too.", "The shares of the highest filled and the lowest empty state are means over any states that are degenerate with them. Those within 0.3 eV can differ, since a flatter band nearby can outweigh that state.", "The rest of the states lies in shells that aren't named, such as most elements' outer s, or in no orbital, as between the atoms. Most metals' empty p shells aren't projected on, so their neighbours' counts and shares take in part of that weight.", "The d shell of Yb is wide enough to take in part of the neighbours' states, so its weight in the filled states can be too high.", "These states are calculated without spin–orbit coupling, which would split Yb 4f.", "The remaining notes are on the crystal's structure and ground state.", "The measured crystal that matches it was made under high pressure, and may be only metastable at normal pressure.", "A real form can lie above another if it is made at high pressure or temperature. DFT can also misrank two forms, as r²SCAN puts rutile above anatase, and hcp Co above bcc.", "r²SCAN binds trivalent Yb too weakly, by about 0.6 eV for each Yb atom beyond its usual error, and divalent YbCl₂ by 0.4, in our tests against measurement. It also puts Yb's filled 4f levels too high, which narrows the gap of a compound of divalent Yb or closes it.", "Beside the open 4f shell of trivalent Ce, Eu or Yb, the gap in r²SCAN usually opens at the 4f levels, and was 4 to 8 times too narrow in our tests on five oxides.", "r²SCAN can choose the wrong magnetic order, or give one to a crystal that really has none."], "caution": "The crystal's structure or ground state is in some doubt; see the notes after the results.", "values": {"filled_shells": {"Yb 5d": {"electrons_per_atom": 1.1, "centre_eV": -3.61, "lower_mark_eV": -5.9, "upper_mark_eV": -1.4}, "Yb 4f": {"electrons_per_atom": 13.0, "centre_eV": -1.44, "lower_mark_eV": -2.5, "upper_mark_eV": -0.4}, "B 2p": {"electrons_per_atom": 1.0, "centre_eV": -4.74, "lower_mark_eV": -5.4, "upper_mark_eV": -3.3}, "O 2p": {"electrons_per_atom": 4.9, "centre_eV": -3.01, "lower_mark_eV": -5.7, "upper_mark_eV": -0.9}}, "shares_within_0.3_eV_of_the_valence_band_top_percent": {"Yb 4f": 63, "O 2p": 35, "Yb 5d": 1, "the rest": 1}, "shares_within_0.3_eV_of_the_conduction_band_bottom_percent": {"Yb 4f": 91, "O 2p": 7, "the rest": 1}, "shares_of_the_highest_filled_state_percent": {"O 2p": 55, "Yb 4f": 44, "the rest": 1}, "shares_of_the_lowest_empty_state_percent": {"Yb 4f": 94, "O 2p": 5, "the rest": 1}}, "structure": {"cell": {"a": 4.923, "c": 16.308}, "sites": [["Yb", "6b", 0, 0, 0], ["B", "6a", 0, 0, 0.25], ["O", "18e", 0.2798, 0, 0.25]], "relaxed_in": "r²SCAN", "starting_structure": "a calculated one from the Materials Project"}, "ground_state": {"method": "r²SCAN", "program": "our DFT code", "energy_above_hull_meV_per_atom": 35, "magnetic_order": "antiferromagnetic", "kind_of_order_is_decided_in_this_method": false}, "notes_on_the_results": {"notes": ["The remaining notes are on the crystal's structure and ground state.", "The crystal lies 35 meV per atom above another structure of this formula, one built by analogy with a form of ErBO₃, in space group C2/c.", "The magnetic order is undecided, since the lowest states are too close to rank with confidence.", "The gap depends on the order: in r²SCAN and on the same k-points, another state, with a net moment of 1.0 μB per formula unit, has a gap that is 0.16 eV narrower.", "In its magnetic order, a distortion strains the crystal by up to 1.0% and shifts atoms by up to 0.02 Å, which is averaged out in the structure that is given."]}, "run_times": {"this_property": ["Our DFT code, r²SCAN single point with density of states (20 atoms, 120 k-points, 880-point k-mesh for the density of states, spin-polarised): 3.8 min on 16 vCPUs (AMD EPYC)."]}}